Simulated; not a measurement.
{"formula": "HoTaO4", "space_group": "C2/c", "property": "point defect", "of": {"defect": "interstitial O"}, "method": {"name": "HSE06 supercell at one k-point, with the atoms held where r²SCAN left them after a search in PBEsol, and corrected for its size", "program": "VASP 6.6.1, with our DFT code for the band gap and the permittivities, and pydefect 0.10.1 for the correction"}, "notes": ["Charges from +2 to −2 were calculated, in a supercell of 60 atoms whose images lie 9.8 Å apart. There, at one mean-value k-point, away from Γ, VASP relaxed 17 defect structures with PBEsol, and then, with r²SCAN, the best at each charge that the defect held. A relaxation stops, often at its first step in the second functional, once it is predicted to gain under 4 meV more in the first or 8 meV in the second, and that gain is counted. One that runs out of steps may have up to 50 meV left. The size correction (after Kumagai and Oba) uses a static permittivity of 13 to 29 by axis.", "Only its likeliest places were calculated, so a lower one may have been missed. Only the nearest neighbours are listed, so longer bonds may be left out.", "In such a compound of Ta, HSE06's gap may be too wide as well as too narrow, and the levels' depths err with it.", "The remaining notes are on the crystal's structure and ground state.", "Ho is calculated as trivalent, with its 4f electrons held in the core, so their moment and levels are left out. Its PAW file is pslibrary's, regenerated with an added f projector that was set by agreement with VASP.", "The gap in r²SCAN is usually too narrow, but the 4f levels that are left out, above all Pr's and Tb's, can really lie inside a wide gap, and make the real one narrower still.", "The ground state's values with spin–orbit coupling are our DFT code's without it, plus the changes that VASP finds in r²SCAN, since our DFT code can't add it with our PAW files that hold 4f electrons in the core."], "caution": "Some of these results are doubtful; see the notes after them.", "structure": {"cell": {"a": 6.963, "b": 10.901, "c": 5.048, "beta": 130.83}, "sites": [["Ho", "4e", 0, 0.1312, 0.25], ["Ta", "4e", 0, 0.6026, 0.25], ["O", "8f", 0.1587, 0.2894, 0.6604], ["O", "8f", 0.2442, 0.4687, 0.2133]], "relaxed_in": "r²SCAN", "starting_structure": "a calculated one from the Materials Project"}, "values": {"host_band_gap_eV": 5.72, "stable_charges": [2, 0, -2], "further_charges_may_be_stable": true, "transition_levels": [{"charges": "+2/0", "above_valence_band_eV": 0.79, "below_conduction_band_eV": 4.93}, {"charges": "0/-2", "above_valence_band_eV": 2.87, "below_conduction_band_eV": 2.84}]}, "ground_state": {"method": "r²SCAN", "program": "our DFT code", "energy_above_hull_meV_per_atom": 0, "magnetic_order_without_4f_moments": "none"}, "notes_on_the_results": {"notes": ["VASP then ran HSE06 on six of the defect's structures and on the perfect cell, with the atoms held. Those are the states that were stable in r²SCAN or might become so, and the hybrid hasn't tested any other charge. The valence-band top is the perfect cell's highest level, moved by r²SCAN's step from its k-point to the true top, and the gap of 5.7 eV is HSE06's by our DFT code. These values leave out spin–orbit coupling, which narrows the ground state's gap by 0.04 eV. The 4f electrons of Ho are held in the core, so any band edge, level or trapping that they would bring is left out.", "As the Fermi level rises through the gap, the defect's charge goes from +2 to 0, then −2. (+2/0) lies 0.79 eV above the valence-band top and 4.93 eV below the conduction-band bottom. It takes more than one electron at once, but there the charge +1 lies 0.08 eV higher, so near that a negative U isn't shown. (0/−2) lies 2.87 eV above the valence-band top and 2.84 eV below the conduction-band bottom. It takes more than one electron at once (negative U), and there the charge −1 lies 0.26 eV higher.", "Counting from the valence-band top, the study from r²SCAN's energies, in the same gap, has (+2/+1) at 0.54 eV; (+1/0) at 0.87 eV; (0/−2) at 2.77 eV.", "At a charge of −2, it has 1 Ta at 2.01 Å, 3 O at 2.29 to 2.43 Å and 3 Ho at 2.36 to 2.42 Å, and one O atom has moved 1.0 Å away from it. At a charge of 0, it has 1 O at 1.50 Å. At a charge of +2, it has 2 O at 1.45 to 1.51 Å.", "At a charge of +1, HSE06 leaves a force of 1.7 eV/Å, net of any in the perfect cell, on an atom of a localised state that misses being stable by 0.08 eV, so that state might gain up to some tenths of an eV by relaxing.", "Another form of this crystal is 3 meV per atom lower, so this one may be unstable to a distortion that this supercell can't hold."], "on_the_method": {"known_error": "This sort of defect wasn't checked systematically, but donors' levels deeper than 0.1 eV were 0.3 eV from measured ones on average, and anion vacancies' 0.5 eV."}}, "run_times": {"this_property": ["Our DFT code, r²SCAN single point (12 atoms, 75 k-points): 6 s on 4 vCPUs (AMD EPYC 9R45).", "Our DFT code, HSE06 single point with band energies (12 atoms, 45 k-points, bands at 4 k-points): 52 s on 16 vCPUs (Intel Xeon).", "Our DFT code, r²SCAN single point with band energies (12 atoms, 147 k-points, bands at 4 k-points): 11 s on 4 vCPUs (Intel Xeon 6975P-C).", "Our DFT code, r²SCAN DFPT Γ-point phonons, permittivity and Born charges with their ground state (12 atoms, 75 k-points, 144-point k-mesh for the field's response in a reduced basis, 672-point k-mesh for the sum of the electric susceptibility): 11 min on 4 vCPUs (Intel Xeon 6975P-C).", "pydefect, finite-size charge corrections, 28 runs: 2 to 4 s each on 4 vCPUs (AMD EPYC), summing to 81 s.", "Its runs, timed or not, include those on the perfect crystal, and the semilocal search for the defect's structures."]}}